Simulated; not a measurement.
{"formula": "BaAgAuSiTe4", "space_group": "C2", "property": "Seebeck coefficient against doping and temperature", "of": {"carriers": "holes"}, "method": {"name": "Boltzmann equation at a constant relaxation time, on HSE06's bands with spin–orbit coupling, as our own script fitted them to its levels and r²SCAN's", "program": "The DFT code and BoltzTraP2 26.3.1", "known_error": "In our tests on 16 doped crystals with gaps under 1 eV in r²SCAN, it missed 66 measured coefficients by 20 μV/K in the median, and nine in ten by under 70."}, "notes": ["BoltzTraP2 interpolated the bands from 183 k-points that symmetry leaves distinct, and misses further points near the edges by about 1 meV.", "The undoped values hang on the gap, and the coefficient above all on the assumption that electrons and holes have the same relaxation time. At 300 K they hold only for a perfect crystal, since a real one's defects can outnumber so few carriers.", "Each mass is that of one parabolic band with as many holes and the same conductivity or Seebeck coefficient. Those are of the holes alone, and count the undoped crystal's own among them.", "The values without an axis are for grains of all orientations side by side. In so low a symmetry the axes are the conductivity's principal ones, which are found anew at each doping and temperature.", "While one sign of carrier conducts, the coefficient depends on how the relaxation time changes with energy, and not on its length. The second set of values has scattering in proportion to the density of states, which in doped crystals missed measurements by more, nearly always falling short, and sometimes had the wrong sign.", "The highest power factor is sought among the dopings of 10¹⁷ to 10²¹ per cm³ that give the coefficient the carriers' own sign, and leave the Fermi level within 0.5 eV of the gap.", "Doping only moves the Fermi level in the static crystal's bands, which is crude at 10²¹ per cm³. Phonon drag and polarons are left out, and whether the crystal can be so doped or so heated isn't calculated.", "The remaining notes are on the crystal's structure and ground state.", "r²SCAN+rVV10 puts Cu's and Ag's filled d levels too high, so such a compound's gap is typically 0.6 to 1.1 eV too narrow, and can close."], "caution": "Some of these results are doubtful; see the notes after them.", "structure": {"cell": {"a": 10.66, "b": 8.776, "c": 7.334, "beta": 131.82}, "sites": [["Ag", "2a", 0, 0, 0], ["Ba", "2b", 0, 0.6621, 0.5], ["Au", "2a", 0, 0.3273, 0], ["Si", "2b", 0, 0.1592, 0.5], ["Te", "4c", 0.1858, 0.3233, 0.8836], ["Te", "4c", 0.1899, -0.0048, 0.494]], "relaxed_in": "r²SCAN+rVV10", "starting_structure": "a calculated one from the Open Quantum Materials Database"}, "values": {"net_doping_per_cm3": [1e+18, 1e+19, 1e+20, 1e+21], "seebeck_coefficient_microvolt_per_K": {"300 K": [406, 210, 60, null], "600 K": [370, 283, 108, null], "900 K": [98, 280, 144, null]}, "seebeck_coefficient_with_scattering_by_density_of_states_microvolt_per_K": {"300 K": [379, 183, 42, null], "600 K": [362, 250, 80, null], "900 K": [131, 253, 108, null]}, "seebeck_coefficient_by_axis_microvolt_per_K": {"best conducting": {"300 K": [404, 207, 58, null], "600 K": [419, 281, 106, null], "900 K": [226, 299, 141, null]}, "second": {"300 K": [403, 207, 58, null], "600 K": [325, 280, 106, null], "900 K": [12, 257, 142, null]}, "third": {"300 K": [418, 220, 66, null], "600 K": [308, 294, 118, null], "900 K": [-13, 264, 157, null]}}, "conductivity_over_relaxation_time_1e18_per_ohm_m_s": {"300 K": [0.067, 0.69, 7.1, null], "600 K": [0.087, 0.7, 7.1, null], "900 K": [0.36, 0.79, 6.9, null]}, "conductivity_over_relaxation_time_by_axis_1e18_per_ohm_m_s": {"best conducting": {"300 K": [0.11, 1.1, 11, null], "600 K": [0.13, 1.1, 11, null], "900 K": [0.47, 1.2, 11, null]}, "second": {"300 K": [0.058, 0.59, 5.9, null], "600 K": [0.076, 0.59, 5.8, null], "900 K": [0.36, 0.67, 5.6, null]}, "third": {"300 K": [0.033, 0.35, 4.2, null], "600 K": [0.051, 0.39, 4.3, null], "900 K": [0.27, 0.48, 4.3, null]}}, "undoped_seebeck_coefficient_microvolt_per_K": {"300 K": 92, "600 K": 46, "900 K": 36}, "undoped_seebeck_coefficient_with_scattering_by_density_of_states_microvolt_per_K": {"300 K": 217, "600 K": 110, "900 K": 79}, "undoped_seebeck_coefficient_by_axis_microvolt_per_K": {"best conducting": {"300 K": 441, "600 K": 245, "900 K": 181}, "second": {"300 K": -83, "600 K": -67, "900 K": -53}, "third": {"300 K": -246, "600 K": -122, "900 K": -79}}, "undoped_conductivity_over_relaxation_time_1e18_per_ohm_m_s": {"300 K": 0.00026, "600 K": 0.05, "900 K": 0.35}, "undoped_conductivity_over_relaxation_time_by_axis_1e18_per_ohm_m_s": {"best conducting": {"300 K": 0.00032, "600 K": 0.061, "900 K": 0.43}, "second": {"300 K": 0.00027, "600 K": 0.051, "900 K": 0.36}, "third": {"300 K": 0.00019, "600 K": 0.037, "900 K": 0.27}}, "undoped_carriers_of_each_sign_per_cm3": {"300 K": 2200000000000000.0, "600 K": 3.9e+17, "900 K": 2.8e+18}, "fermi_level_below_the_valence_band_top_eV": {"300 K": [-0.06, 0.01, 0.16, null], "600 K": [-0.16, -0.04, 0.15, null], "900 K": [-0.2, -0.1, 0.13, null]}, "conductivity_mass_in_electron_masses": {"300 K": [0.42, 0.41, 0.4, null], "600 K": [0.4, 0.4, 0.4, null], "900 K": [0.4, 0.4, 0.41, null]}, "seebeck_mass_in_electron_masses": {"300 K": [0.51, 0.48, 0.44, null], "600 K": [0.46, 0.45, 0.43, null], "900 K": [0.43, 0.43, 0.42, null]}, "highest_power_factor_over_relaxation_time_1e10_W_per_m_K2_s": {"300 K": 3.3, "600 K": 8.6, "900 K": 14}, "doping_at_that_power_factor_per_cm3": {"300 K": 2e+19, "600 K": 6e+19, "900 K": 1e+20}, "seebeck_coefficient_at_that_power_factor_microvolt_per_K": {"300 K": 145, "600 K": 141, "900 K": 147}, "gap_of_these_bands_eV": 0.44}, "ground_state": {"method": "r²SCAN+rVV10", "program": "dft", "energy_above_hull_meV_per_atom": 33, "magnetic_order": "none"}, "notes_on_the_results": {"notes": ["The bands are r²SCAN's, corrected by a fit to HSE06's own levels at 38 k-points. Near the edges the fit misses a point that is left out of it by about 8 meV, on average.", "The bands have a gap of 0.44 eV, against a gap of 0.25 eV in r²SCAN with spin–orbit coupling. HSE06 was made self-consistent on a thin k-mesh, which can widen a narrow gap by about 0.05 eV.", "Within 0.3 eV of their top, the valence bands have maxima at the zone-boundary point k = (0, 1, 0) (one valley). Here k is in the reciprocal axes of the conventional cell. Valleys with a barrier of under 15 meV between them count as one.", "The undoped crystal's own electrons and holes change the coefficient by 10 μV/K or more up to 10¹⁸ per cm³ at 600 K and up to 10¹⁹ at 900 K, and the second set's often at heavier doping and lower temperature too. Those values hang on the gap, and on giving electrons and holes the same relaxation time.", "A null Seebeck coefficient at one doping is where the Fermi level would lie over 0.5 eV beyond the gap, which wasn't calculated."]}, "run_times": {"this_property": ["r²SCAN single point, 2 runs (8 atoms): 16 s (45 k-points) and 30 s (180 k-points) on 4 vCPUs (AMD EPYC).", "r²SCAN single point with band energies (8 atoms, 100 k-points, bands at 171 k-points): 18 s on 16 vCPUs (AMD EPYC).", "r²SCAN single point with band energies, 4 runs (8 atoms, 100 k-points): from 17 s (bands at 6 k-points) to 36 s (bands at 45 k-points) on 4 vCPUs (AMD EPYC), summing to 1.7 min.", "r²SCAN+SOC single point with band energies, 4 runs (8 atoms, 72 k-points): from 27 s (bands at 55 k-points) to 1.9 min (bands at 96 k-points) on 16 vCPUs, summing to 4.7 min.", "Gaussian-process model of a hybrid's correction to the bands, 3 runs: 1 to 2 s each on 4 vCPUs (AMD EPYC), summing to 4 s.", "HSE06+SOC single point with band energies, 2 runs (8 atoms, 16 k-points, light settings): 4.4 min (bands at 12 k-points) and 4.9 min (bands at 18 k-points) on 16 vCPUs (Intel Xeon).", "BoltzTraP2, band interpolation and Boltzmann transport (8 atoms, 6 bands, 183 irreducible k-points): 5 s on 4 vCPUs (AMD EPYC).", "BoltzTraP2, band interpolation and search for valleys (8 atoms, 6 bands, 183 irreducible k-points): 3 s on 4 vCPUs (AMD EPYC).", "Together these used 4.0 vCPU-hours."]}}